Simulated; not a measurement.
{"step": "Al(CH3CH(CH2)CH3)F* → AlF* + CH3CH(CH2)CH3*", "abbreviations": {"CH3CH(CH2)CH3": "isobutyl, C4H9"}, "face": "D0₂₃-ZrAl₃(110)", "about": "Part of a network of reactions for the thermal atomic layer deposition of ZrAl3 on itself. The slab was cut from the crystal at rev-vdW-DF2's lattice (a = 4.007, c = 17.296 Å), and is 8.6 Å thick, with its lowest 57% of atoms held and Al outermost. In rev-vdW-DF2 it had the lowest surface energy of 26 endings of 5 low-index faces that aren't polar, each in its smallest cell, at chemical potentials midway between those of the film's equilibria with its two neighbouring solids. In rev-vdW-DF2's tests of this slab with Cl, CO and an adatom, a finer k-mesh than the energies' moved an energy of adsorption by up to 0.03 eV (1.9%), a wider cell (where the site was the same) by 0.01 eV (0.7%), and more held layers by 0.05 eV (3.6%), where the percentages are of those energies' mean size. The film is taken to be this form of the crystal, though it may grow in another, or be amorphous.", "method": "Plane-wave PAW DFT in our DFT code. rev-vdW-DF2 made the structures and vibrations, from starts that learned potentials proposed, and r²SCAN+rVV10, optB88-vdW and RPBE are single points on those structures. optB88-vdW is close kin to rev-vdW-DF2, so their agreement shows little, and RPBE has no dispersion, so it binds large fragments too weakly. A star marks what is adsorbed. Each fragment is alone in its cell on a clean face, where a film that grows is crowded and rough. Energies are electronic, with no zero-point energy unless they say so. The slab is Al66Zr18, with its lowest 48 atoms held, in a cell of 1.47 nm² by 27.5 Å, with a dipole correction. Its k-mesh is 2×2 shifted for structures and 3×3 shifted for energies, which are extrapolated from a Gaussian smearing of 0.2 eV. Each energy had a search for lower electronic states. rev-vdW-DF2's also tested for a magnet, and the other methods have spin only where it found one. Wavenumbers are with the slab held still, so by the reduced mass the stretch of a bond to one of its atoms is too low, by up to about half where that atom is much the lighter. Reactants and products are each at their lowest found, and apart, from runs that aren't among those timed here. Atoms count as bonded within 1.22 times the sum of their covalent radii plus 0.1 Å, and hollows of different stacking aren't told apart.", "search": "The learned potential PET-MAD began 18 scans and 40 guesses with the bonds half made, and refined the lowest, which it also tried at 24 other places. Another learned potential climbed from 32 copies of the lowest tops. DFT tried 3 of the lowest paths, and a lower one may exist. Moves between sites and conformers are taken to be faster than the step. One calculator jumped between all these structures, which is the likely cause of any warning on its trajectory's energy.", "known_errors": ["Against 15 barriers of small molecules on Ru, Rh, Ir and NiAl, derived from measurements (three are those of functionals that match molecular beams, one of them RPBE), the mean absolute error was 0.41 eV (46% of the mean size) in rev-vdW-DF2, 0.50 (55%) in r²SCAN+rVV10, 0.35 (39%) in optB88-vdW and 0.16 (18%) in RPBE. On average rev-vdW-DF2 put the 7 from the gas 0.56 eV (77%) too low, the 5 splittings on the surface 0.29 eV (31%) too low and the 3 recombinations 0.28 eV (22%) too high. In rev-vdW-DF2, 29 differences between them of over 0.2 eV (0.87 on average) were 58% off, and 86% had the right sign. So rev-vdW-DF2 missed our pass mark (0.2 eV and 25%, with differences under 50% off and 85% right in sign). RPBE met it. Trends between faces are barely tested. No measured case had a halogen, a precursor or a large ligand, or was on Mo or a silicide.", "In all 26 whole reactions that were checked against tabulated enthalpies (of metal halides, carbonyls and RuO₄), all four methods put the way from the gaseous precursor to the film too far uphill, by a mean 1.6 to 1.9 eV a molecule (47% to 57% of the mean size). Their spread doesn't show this error, and how it's shared among the steps is unknown.", "A random 162 steps were searched again on PET-MAD alone, about three times as hard and from another seed. In rev-vdW-DF2 its top was over 0.1 eV lower (about 14% of a typical barrier) in 24, and that much higher in 11. Only 10 of the lower ones were converged saddles that lead to the products, and those were at most 0.5 eV lower.", "As a test of the program alone, VASP made r²SCAN+rVV10 single points on the same structures for 1099 steps of smaller fragments without spin. Its barriers differed from our DFT code's by a mean 0.004 eV (0.6% of their mean size), and by at most 0.03."], "outcome": "The top is a saddle that was converged on DFT's forces, with a negative curvature along its mode. DFT relaxations from its two sides gave the structures before and after it. Those could stop at 0.05 eV/Å, so either may be a shelf and no true minimum.", "top_above_the_reactants_eV": {"rev-vdW-DF2": 0.6, "r²SCAN+rVV10": 0.59, "optB88-vdW": 0.65, "RPBE": 0.59, "range": "0.06 eV, 10% of their mean size (0.06 eV without RPBE)"}, "reaction_energy_eV": {"rev-vdW-DF2": 0.56, "r²SCAN+rVV10": 0.57, "optB88-vdW": 0.59, "RPBE": 0.43, "range": "0.16 eV, 30% of their mean size (0.03 eV without RPBE)", "signs": "agree"}, "rates": {"about": "By transition-state theory, at kT/h over the highest in free energy of the top and the two sides, with no tunnelling, diffusion or count of equivalent paths. Where two fragments meet, a constant is per site, and is to be multiplied by both coverages. The adsorbate's atoms vibrate harmonically on a rigid slab, with imaginary modes and those under 50 cm⁻¹ raised to that, which understates the entropy of what is loosely bound.", "°C": [200, 300, 400], "forward": {"rev-vdW-DF2_zero_point_change_to_the_top_eV": -0.02, "rev-vdW-DF2_prefactor_over_the_top_at_300_°C_per_s": "5.7e+12", "log10_rate_constant_per_s": {"rev-vdW-DF2": [6.5, 7.6, 8.4], "r²SCAN+rVV10": [6.7, 7.8, 8.5], "optB88-vdW": [6.1, 7.2, 8.1], "RPBE": [6.7, 7.8, 8.5], "range": [0.6, 0.6, 0.4], "range_without_RPBE": [0.6, 0.6, 0.4]}}, "backward": {"rev-vdW-DF2_zero_point_change_to_the_top_eV": 0.01, "rev-vdW-DF2_prefactor_over_the_top_at_300_°C_per_s": "8.4e+11", "log10_rate_constant_per_s": {"rev-vdW-DF2": [11.3, 11.4, 11.5], "r²SCAN+rVV10": [11.5, 11.6, 11.6], "optB88-vdW": [11.2, 11.3, 11.4], "RPBE": [10.1, 10.4, 10.6], "range": [1.4, 1.2, 1.0], "range_without_RPBE": [0.3, 0.3, 0.2]}}}, "in_rev-vdW-DF2": {"apart": {"Al(CH3CH(CH2)CH3)F*": "Al to 4 Al and 1 Zr; F to 1 Al", "AlF*": "Al to 5 Al", "CH3CH(CH2)CH3*": "C to 1 Al"}, "along_the_path": {"before": {"eV_against_the_top_on_the_structures_mesh": 0.0, "parting_Al1–C2_Å": 2.27, "bonded": "Al to 3 Al and 1 Zr; C to 1 Al"}, "top": {"eV_against_the_top_on_the_structures_mesh": 0.0, "parting_Al1–C2_Å": 2.37, "bonded": "Al to 3 Al and 1 Zr; C to 1 Al"}, "after": {"eV_against_the_top_on_the_structures_mesh": -0.08, "parting_Al1–C2_Å": 3.35, "bonded": "Al to 3 Al and 1 Zr; C to 1 Al"}}, "at_the_top": {"bonds_to_the_slab_Å": {"Al1–Al(s)": [2.66, 2.87, 3.11], "Al1–Zr(s)": [2.71], "C2–Al(s)": [2.15]}, "own_bonds_Å": {"Al1–C2": 2.37, "C2–C5": 1.55, "C5–C7": 1.53, "C5–C11": 1.53, "Al1–F15": 1.68}, "bader_charge_e": -0.76, "bader_charges_e": {"Al1": 0.93, "C2": -0.82, "C5": 0.08, "C7": 0.03, "C11": 0.01, "F15": -0.89}, "work_function_eV": {"clean": 4.21, "with_it": 4.16}, "d_band_centre_of_the_bonded_atoms_when_clean_eV": 1.24, "largest_move_of_a_slab_atom_Å": 0.21, "wavenumbers_cm-1": "16i 37 47 59 101 110 144 159 192 217 238 241 280 378 406 511 536 768 798 895 917 946 969 1047 1135 1153 1175 1280 1325 1337 1362 1380 1422 1435 1443 1455 2840 2842 2878 2887 2933 2955 2992 2998 3020", "structure_Å": "Al1 0.00 0.00 1.23; C2 2.09 -0.30 2.31; H3 1.40 -1.07 2.75; H4 3.07 -0.79 2.48; C5 2.04 0.97 3.19; H6 1.19 1.62 2.89; C7 1.82 0.60 4.66; H8 0.88 0.04 4.78; H9 1.76 1.50 5.30; H10 2.65 -0.03 5.03; C11 3.30 1.82 3.04; H12 3.38 2.27 2.03; H13 4.21 1.23 3.24; H14 3.30 2.67 3.75; F15 -0.86 0.05 2.67; Zr(s) -0.11 -0.01 -1.47; Al(s) 2.41 -0.47 0.20; Al(s) 0.39 -2.56 -0.02; Al(s) -0.70 2.61 -0.30"}}, "run_times": ["a search for a fragment's poses with the learned potential PET-MAD (99 atoms): 791 s on 16 vCPUs (AMD EPYC).", "a search for a step's saddles with the learned potential PET-MAD (99 atoms): 1,062 s on 16 vCPUs (AMD EPYC).", "rev-vdW-DF2 search for a saddle and its ends in our DFT code, with the learned potential PET-MAD choosing the steps, 2 runs (99 atoms): 278 to 402 s each on 16 vCPUs (AMD EPYC, Intel Xeon).", "rev-vdW-DF2 relaxation of a slab in our DFT code (84 atoms): 34 s on 16 vCPUs (Intel Xeon).", "rev-vdW-DF2 single point on a slab in our DFT code, with a search for lower electronic states, 3 runs (84 to 99 atoms): 20 to 556 s each on 16 vCPUs (AMD EPYC, Intel Xeon).", "r²SCAN+rVV10 single point on a slab in our DFT code, with a search for lower electronic states, 2 runs (84 to 99 atoms): 112 to 291 s each on 16 vCPUs (AMD EPYC, Intel Xeon).", "optB88-vdW single point on a slab in our DFT code, with a search for lower electronic states, 2 runs (84 to 99 atoms): 55 to 71 s each on 16 vCPUs (AMD EPYC).", "RPBE single point on a slab in our DFT code, with a search for lower electronic states, 2 runs (84 to 99 atoms): 30 to 51 s each on 16 vCPUs (AMD EPYC).", "searches for saddles and their ends with a learned potential, and not DFT (99 atoms): 28 s on one shared H100.", "rev-vdW-DF2 force constants of an adsorbate by finite differences in our DFT code, 3 runs (99 atoms): 357 to 831 s each on 16 vCPUs (AMD EPYC, Intel Xeon)."]}